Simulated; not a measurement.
{"formula": "LaNiP", "space_group": "P6_3/mmc", "property": "surface energy and work function", "of": {"face": "(1 0 -1 0)", "termination": "half a plane of La, with NiP at 1.16 Å beneath it as cut"}, "method": {"name": "r²SCAN on a slab", "program": "dft", "known_error": "In our r²SCAN tests, work functions were 0.2 eV too low on average and up to 0.7 (37 faces of 16 crystals), and five elements' mean surface energies within 21% of measurement; compounds' are untested."}, "notes": ["The slab has no spin, so any moment that Ni would take up at the face is left out.", "The surface stress is rough: in our test on one face of a metal, it went from 0.8 to 1.9 N/m with the mesh and the thickness.", "The cut leaves half of one plane on each side, and a face that ends in a whole plane can have very different values.", "The cut breaks 21.2 La–Ni (3.09 to 3.12 Å), 15.1 La–P (3.10 to 3.11 Å), 12.1 La–La (4.01 Å) and 6.0 Ni–P (2.32 Å) bonds per nm², for the two new faces together.", "The slab is bare and stoichiometric. A learned potential (PET-OMat) chose its cut and starting positions, from which r²SCAN relaxed it. A reconstruction may have been missed, and no other thickness was tried."], "caution": "Some of these results are doubtful; see the notes after them.", "values": {"surface_energy_J_per_m2": 1.54, "work_function_eV": 2.47, "tensile_surface_stress_averaged_over_directions_N_per_m": -0.8, "outer_atoms_move_out_from_slab_middle_A": {"La": -0.26}}, "structure": {"cell": {"a": 4.014, "c": 16.477}, "sites": [["La", "2a", 0, 0, 0], ["La", "2b", 0, 0, 0.25], ["Ni", "4f", "1/3", "2/3", 0.1236], ["P", "4f", "1/3", "2/3", 0.6255]], "relaxed_in": "r²SCAN", "starting_structure": "a calculated one from the Materials Project", "slab": {"atoms": 36, "thickness_A": 10.4, "surface_cell": {"a": 4.01, "b": 16.48, "gamma": 90.0}}}, "ground_state": {"method": "r²SCAN", "program": "dft", "energy_above_hull_meV_per_atom": 11, "magnetic_order": "none"}, "notes_on_the_results": {"notes": ["Those differ slightly, which adds to the error of any difference between the runs, and can by itself fail a check.", "The final run, on a finer mesh than the relaxation's, leaves forces of up to 0.08 eV/Å, so the moves are rough.", "Another cut of this face gives 1.37 J/m².", "The remaining notes are on the crystal's structure and ground state.", "The crystal lies 11 meV per atom above another structure of this formula, in space group P6_3/mmc too but with its atoms arranged differently."]}, "run_times": {"this_property": ["The learned potential PET-OMat, first guess at the structure, which DFT may not use (12 atoms): 9 s on 4 vCPUs (Intel Xeon).", "The learned potential PET-OMat, screening and relaxations of candidate slabs, 3 runs (at most 112 atoms): from 23 s (1 face) to 2.9 min (14 faces) on 16 vCPUs (AMD EPYC), summing to 3.8 min.", "r²SCAN relaxation in a fixed cell, 4 runs (cell with vacuum): from 58 s (36 atoms, 27 k-points, 7 steps) to 1.8 min (48 atoms, 18 k-points, 6 steps) on 16 vCPUs (Intel Xeon), summing to 5.1 min.", "r²SCAN single point, 6 runs: from 45 s (12 atoms, 1,064 k-points) to 4.1 min (12 atoms, 1,050 k-points) on 16 vCPUs (Intel Xeon), summing to 10 min.", "r²SCAN single point (24 atoms, 112 k-points, cell with vacuum): 2.5 min on 16 vCPUs (Intel Xeon).", "Together these used 5.8 vCPU-hours.", "These runs were for 4 cuts of its faces together."]}}